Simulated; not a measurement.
{"formula": "Tl2ScNpS4", "space_group": "P2/m", "property": "electric field gradients and quadrupole couplings", "method": {"name": "r²SCAN+rVV10", "program": "dft", "known_error": "In our tests on 74 crystals, none a known magnet or with a U, 83 quadrupole couplings lay typically 10% from the measured ones, but small ones can be far off, and in four salts with nearly degenerate d orbitals Fe's Mössbauer splittings were mostly 1.6 to 3 times too large."}, "notes": ["The gradients are for atoms at rest. Vzz is the tensor's principal value of largest size. A coupling is the size of eQVzz/h, for the isotope's tabulated quadrupole moment Q (Stone, IAEA, INDC(NDS)-0833, 2021). A site's number counts its element's sites in the structure's order.", "Spin–orbit coupling is left out, which can move the gradients at and beside Tl and Np. In our tests it moved some heavy elements' by next to nothing, and Bi's in Bi₂Se₃ by over half.", "We haven't compared a gradient at Tl1 and Tl2 with measurement, so the known error doesn't cover it.", "The gradients are those of the magnetic state, whose order, uneven filling of the orbitals or slight distortion can give a site a gradient or an asymmetry that the structure's symmetry forbids. Where it makes a site's atoms differ, the largest is given. An NQR line leaves out the hyperfine field of that order, which would split it.", "The remaining notes are on the crystal's structure and ground state.", "A partly filled 5f shell has several states in r²SCAN, and a calculation can end in one that is up to 0.1 eV per atom above the lowest, with another gap and another ranking of the magnetic orders.", "The ground state's moments on neptunium are the spins alone, without the orbital moments that spin–orbit coupling brings. The real moments on neptunium, and their order, may be quite different, or they may vanish.", "r²SCAN puts the filled 5f levels of neptunium too high and the empty ones too low, so the real gap may be much wider than r²SCAN's.", "With spin–orbit coupling a gap in r²SCAN+rVV10 is usually too narrow, so it needn't be nearer the real one than the gap without.", "r²SCAN+rVV10 can choose the wrong magnetic order, or give one to a crystal that really has none."], "caution": "Some of these results are doubtful; see the notes after them.", "values": {"sites": {"Tl1": {"Vzz_1e21_V_per_m2": -8.69, "asymmetry": 0.11}, "Tl2": {"Vzz_1e21_V_per_m2": -5.93, "asymmetry": 0.02}, "Sc": {"Vzz_1e21_V_per_m2": 0.91, "asymmetry": 0.41, "Vzz_axis": "at 89° to its shortest bond (to S)", "isotope": "45Sc", "quadrupole_coupling_size_MHz": 4.84, "highest_NQR_line_MHz": 1.02}, "Np": {"Vzz_1e21_V_per_m2": null}, "S1": {"Vzz_1e21_V_per_m2": -2.18, "asymmetry": 0.27, "isotope": "33S", "quadrupole_coupling_size_MHz": 3.67, "highest_NQR_line_MHz": 1.85}, "S2": {"Vzz_1e21_V_per_m2": 2.53, "asymmetry": 0.81, "isotope": "33S", "quadrupole_coupling_size_MHz": 4.24, "highest_NQR_line_MHz": 2.34}}}, "structure": {"cell": {"a": 6.836, "b": 3.94, "c": 7.749, "beta": 106.95}, "sites": [["Tl", "1a", 0, 0, 0], ["Tl", "1e", 0.5, 0.5, 0], ["Sc", "1f", 0, 0.5, 0.5], ["Np", "1g", 0.5, 0, 0.5], ["S", "2m", 0.2153, 0, 0.6926], ["S", "2n", 0.249, 0.5, 0.3005]], "relaxed_in": "r²SCAN+rVV10", "starting_structure": "a calculated one from the Alexandria database"}, "ground_state": {"method": "r²SCAN+rVV10", "program": "dft", "energy_above_hull_meV_per_atom": 25, "magnetic_order": "antiferromagnetic"}, "notes_on_the_results": {"notes": ["In 10²¹ V/m², Vzz comes out as +19.5 (asymmetry 0.44) at Np. That isn't given as a value, since the f shell may be partly filled, and this calculation can't be relied on for which of its orbitals are filled.", "Where the asymmetry is near 1, Vzz's sign and axis say little."]}, "run_times": {"this_property": ["r²SCAN+rVV10 single point with electric field gradients (16 atoms, 100 k-points, spin-polarised): 42 s on 16 vCPUs (AMD EPYC)."]}}